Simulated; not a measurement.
{"formula": "C10H16Br2N2O2S", "space_group": "P-1", "property": "refractive index and optical absorption", "method": {"name": "r²SCAN+rVV10 by independent particles, moved to HSE06's gap, without excitons, local fields, phonons or spin–orbit coupling", "program": "dft", "known_error": "In our tests on three crystals of molecules or rare-gas atoms the refractive index was 6 to 9% too high, partly because their relaxed cells are denser than the measured ones."}, "notes": ["Local fields, which are strong in a molecule or a molecular ion, would lower the index most along its bonds, and can halve the birefringence, though they hardly changed a carbonate's.", "The onsets rest on HSE06's gap, which is too narrow in such crystals, and leave out excitons, which lower a real edge and so take back much of that error, or reverse it. In our two tests, that gap lay 0.3 and 0.4 eV above the measured edge of absorption.", "Coordinates of k are in the reciprocal axes of the conventional cell.", "The remaining notes are on the crystal's structure and ground state.", "In a crystal of molecules, the gap in r²SCAN+rVV10 was typically 35 to 45% narrower than by G₀W₀ in our tests."], "caution": "Some of these results are doubtful; see the notes after them.", "structure": {"cell": {"a": 7.161, "b": 9.379, "c": 10.036, "alpha": 87.11, "beta": 75.67, "gamma": 82.54}, "sites": [["C", "2i", 0.0547, 0.1927, 0.1703], ["C", "2i", 0.1285, 0.8354, 0.5924], ["C", "2i", 0.147, 0.3, 0.2306], ["C", "2i", 0.1782, 0.6753, 0.5569], ["C", "2i", 0.1791, 0.5079, 0.8091], ["C", "2i", 0.2149, 0.8229, 0.114], ["C", "2i", 0.2174, 0.9444, 0.791], ["C", "2i", 0.2611, 0.692, 0.0258], ["C", "2i", 0.3623, 0.5755, 0.8086], ["C", "2i", 0.3877, 0.8413, 0.819], ["H", "2i", 0.002, 0.8777, 0.5535], ["H", "2i", 0.0762, 0.8155, 0.1873], ["H", "2i", 0.0724, 0.5225, 0.9068], ["H", "2i", 0.1335, 0.9982, 0.8841], ["H", "2i", 0.1415, 0.6571, 0.4604], ["H", "2i", 0.2165, 0.2563, 0.3122], ["H", "2i", 0.2158, 0.9262, 0.0606], ["H", "2i", 0.2464, 0.3538, 0.1503], ["H", "2i", 0.2175, 0.3929, 0.7914], ["H", "2i", 0.2506, 0.8913, 0.5384], ["H", "2i", 0.2714, 0.0266, 0.7154], ["H", "2i", 0.3313, 0.6363, 0.5462], ["H", "2i", 0.447, 0.5976, 0.7052], ["H", "2i", 0.4517, 0.4933, 0.8543], ["H", "2i", 0.4658, 0.8952, 0.8785], ["H", "2i", 0.4885, 0.812, 0.7209], ["O", "2i", 0.1031, 0.1682, 0.0462], ["O", "2i", 0.2306, 0.5732, 0.0799], ["N", "2i", 0.0889, 0.866, 0.7386], ["N", "2i", 0.331, 0.7067, 0.8885], ["S", "2i", 0.0364, 0.5613, 0.682], ["Br", "2i", 0.3057, 0.2625, 0.5386], ["Br", "2i", 0.4062, 0.8146, 0.2262]], "relaxed_in": "r²SCAN+rVV10", "starting_structure": "a measured one from the Crystallography Open Database"}, "values": {"refractive_index_at_long_wavelengths": 1.75, "electronic_permittivity": 3.06, "refractive_index_at_589_nm": 1.78, "refractive_index_at_589_nm_by_polarisation": {"at 40° from b": 1.74, "at 35° from a": 1.75, "at 3° from c": 1.85}, "birefringence_at_long_wavelengths": 0.104, "birefringence_at_589_nm": 0.115, "abbe_number": 33, "onset_of_direct_absorption_at_1_per_μm_eV": 4.8, "onset_above_band_gap_eV": 0.0, "onset_of_direct_absorption_at_10_per_μm_eV": 4.84, "direct_absorption_at_589_nm_per_μm": 0, "efficiency_of_an_ideal_solar_cell_0.5_μm_thick_by_direct_absorption_percent": 0.0}, "ground_state": {"method": "r²SCAN+rVV10", "program": "dft", "energy_above_hull_meV_per_atom": 224, "magnetic_order": "none"}, "notes_on_the_results": {"notes": ["Every transition is moved up by 0.92 eV, which makes the least direct gap 4.80 eV, as in HSE06. That is also its band gap.", "The transition across r²SCAN+rVV10's least direct gap, at the zone-boundary point k = (0, 0.5, 0.5), is weak: its Kane energy 2|p|²/m is 0.40 eV, as a mean over polarisations. The first transition at that point whose mean Kane energy is 1 eV or more lies 1.06 eV higher. But absorption is strong just above that gap, so the transition across the least direct gap doesn't describe the edge.", "The polarisations' onsets lie close together: their spread, from where one reaches 1 per μm to where all do, is 0.07 eV.", "Up to 12 eV, the mean ε₂, smoothed by 0.1 eV, has 8 peaks, of which the lowest in energy and the most prominent are 1.8 at 5.0 eV, 1.6 at 5.4 eV, 1.5 at 6.3 eV and 2.8 at 8.7 eV.", "Spin–orbit coupling, which is left out, narrows the band gap by 0.10 eV, and may move the onsets by as much."]}, "run_times": {"this_property": ["HSE06 single point with band energies (66 atoms, 12 k-points, bands at 6 k-points): 31 s on 32 vCPUs (AMD EPYC).", "r²SCAN+rVV10 single point with independent-particle optics (66 atoms, 32 k-points, 256 bands, k·p interpolation between the k-points): 57 s on 16 vCPUs (AMD EPYC).", "r²SCAN+rVV10 single point with independent-particle optics (66 atoms, 32 k-points, 1 k-point for the optics, 99 empty bands): 40 s on 16 vCPUs (AMD EPYC).", "Together these used 42 vCPU-minutes."]}}